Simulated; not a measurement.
{"material": "Er on ZnSe(001)", "family": "semiconductors under one contact", "design": {"semiconductor": "ZnSe", "face": "(001)", "contact": "Er"}, "name": "Er on ZnSe(001)", "semiconductor": "ZnSe", "semiconductor_face": "(001)", "contact": "Er", "contact_structure": "hcp", "contact_space_group": "P6_3/mmc", "spin": "none, so any magnetic order is left out", "terminating_element": null, "segregated_element": null, "method": "Periodic cells of alternating semiconductor and contact, each with two interfaces and its own orientation of the contact, which takes the strain. The learned potential PET-MAD chose each cell's endings and arrangement. Our DFT code then relaxed all but the semiconductor's middle in r²SCAN (PAW, 480 eV). A barrier joins r²SCAN's Fermi level to the bulk's HSE06 band edges through the electrostatic potential in that middle, with spin–orbit coupling in the valence edge. It and the interface energy are means of the cell's two interfaces. The interface energy is against the bulk semiconductor and the strained contact, whose strain energy is the learned potential's, at the chemical potentials given, which are in the middle of any range that is left free, and against the pure element for any added atoms. That with no reservoir has each cell at the potentials that favour it least, of those that the two crystals allow. A relaxation has settled once its forces are under 0.12 eV/Å and the next step promises under 0.03 eV, or once they are under 0.35 eV/Å and two steps have gained under 0.03 eV.", "check_against_measurements": {"summary": "The calculated electron barriers were compared with 84 published values, for cleanly laid metals and a few silicides on 16 semiconductors, and their difference between two semiconductors under one contact was 0.42 eV off (root mean square), or 0.38 eV without two partly finished cases. Diamond, SiC, GaN and ZnO were then set aside, as their barriers had been 0.6 to 1.2 eV off in separate checks of changing the contact, and on the other eleven it was 0.30 eV off, against 0.58 eV for predicting none, with barriers that were 0.16 eV too low on average, and nearly 0.4 eV on ZnS, ZnTe and CdTe. The difference between two contacts on one III–V crystal was worse than predicting none, and so was that between two nitrides or other such compounds on Si or Ge. On Ge, counting a later comparison, six of the seven contacts that were calculated under 0.35 eV measure 0.49 to 0.60. The ordered alloys, InAs, GaSb, AlSb, AlP, BP, BAs, BeTe, CdSe, the polar faces of CdS, compound contacts on any of these but Si and Ge, hole barriers, interface energies and the effect of changing the face are unchecked.", "properties": {"electron barrier": {"bar": "missed, with an error in a change of 0.42 eV, against a bar of 0.40 and 1.50 for predicting no change, once two partly finished cases are counted", "least_change_taken_as_resolved": "0.45 eV"}}, "failed": {"a barrier's change between two contacts on one III–V crystal": "an error in a change of 0.22 eV, against a bar of 0.40 and 0.17 for predicting no change", "a barrier's change between two nitrides or other such compounds on Si or Ge": "an error in a change of 0.36 eV, against a bar of 0.40 and 0.26 for predicting no change"}}, "known_limit": "Where our DFT code holds a lanthanide's 4f shell in the core, it uses pslibrary's PAW files with an added f projector. That projector was set by agreement with VASP, so a repeat in VASP isn't wholly independent.", "notes": ["the 4f electrons of Er are held in the core, as for a trivalent atom", "every interface is clean and at 0 K; the search lets the outer 3 to 4 Å of each crystal mix, which for a reactive metal can take up most or all of the contact, as that may be only 11 Å thick", "the search is short and can miss the lowest arrangement, and the barriers have no image lowering or band bending", "the k-mesh is shifted to leave out the zone's centre, so states at a band's very edge aren't sampled; a negative barrier means that the Fermi level lies in the band, and its size is rough", "VASP supplied the band edges' small steps from the k-mesh to the true extrema, and the spin–orbit shift", "the learned potential was given Y in place of Er"], "caution": "Some of these results are doubtful; see the notes after them.", "electron_barrier_eV": 0.13, "hole_barrier_eV": 2.16, "hse06_band_gap_eV": 2.29, "interface_energy_J_per_m2": -2.96, "interface_energy_with_no_reservoir_J_per_m2": -2.33, "values_are": "means over the cells", "cells_without_a_result": 0, "barrier_standard_error_eV": 0.23, "barrier_standard_error_is": "from the difference between a cell's two interfaces", "chemical_potentials_against_the_elements_eV": {"Zn": -0.85, "Se": -0.85, "Er": 0.0}, "cells": [{"contact_face": "(10-10)", "contact_strains_percent": [5.4, 2.5], "area_angstrom2": 64.2, "formula": "Er28Se37Zn30", "electron_barrier_eV": 0.23, "hole_barrier_eV": 2.07, "interface_energy_J_per_m2": -2.99, "rough_electron_barriers_at_the_semiconductors_upper_and_lower_faces_from_the_field_in_its_middle_eV": [0.56, -0.11], "depth_of_the_deepest_atom_whose_bonding_differs_from_the_bulks_angstrom": 4.5, "k_mesh": [6, 2, 1], "largest_force_eV_per_angstrom": 0.058, "relaxation_settled": true, "thickest_mixed_layer_angstrom": 5.9, "contact_atoms": 28, "contact_atoms_over_3.6_angstrom_from_the_semiconductors": 2, "structure_from_the_learned_potential": {"lattice_angstrom": [[4.007, 4.007, 0.0], [-8.015, 8.015, 0.0], [1.472, 2.331, 37.288]], "species": ["Er", "Er", "Er", "Er", "Er", "Er", "Se", "Se", "Zn", "Zn", "Se", "Er", "Se", "Er", "Se", "Zn", "Er", "Er", "Se", "Se", "Se", "Zn", "Zn", "Zn", "Zn", "Se", "Se", "Se", "Se", "Zn", "Zn", "Zn", "Zn", "Se", "Se", "Se", "Se", "Zn", "Zn", "Zn", "Zn", "Se", "Se", "Se", "Se", "Zn", "Zn", "Zn", "Zn", "Se", "Se", "Se", "Se", "Zn", "Zn", "Zn", "Zn", "Se", "Se", "Se", "Se", "Zn", "Zn", "Zn", "Zn", "Se", "Se", "Se", "Se", "Zn", "Er", "Er", "Er", "Se", "Se", "Se", "Se", "Er", "Er", "Er", "Er", "Er", "Zn", "Zn", "Er", "Er", "Er", "Se", "Er", "Er", "Er", "Er", "Er", "Er", "Er"], "cartesian_positions_angstrom": [[-2.244, 4.831, -15.742], [-4.901, 7.457, -15.359], [0.347, 2.296, -15.285], [1.058, 5.585, -14.42], [-4.294, 10.885, -13.948], [-1.498, 8.082, -13.826], [-3.412, 5.981, -13.453], [-6.228, 8.816, -13.24], [0.939, 3.432, -12.396], [-0.815, 1.496, -12.285], [-0.047, 6.502, -11.846], [-1.89, 4.288, -11.726], [-2.866, 9.554, -11.652], [-4.683, 7.369, -11.429], [2.956, 4.265, -9.89], [-2.506, 6.29, -9.772], [0.69, 2.536, -9.372], [-3.388, 10.263, -8.903], [-5.474, 8.328, -8.814], [-1.65, 4.016, -8.667], [-1.7, 8.109, -8.34], [2.617, 4.212, -7.228], [-3.624, 3.922, -7.116], [0.256, 4.042, -6.888], [-3.629, 7.942, -6.821], [-0.081, 1.879, -5.747], [-0.0, 6.067, -5.605], [-3.961, 5.916, -5.67], [-3.966, 10.127, -5.835], [-6.011, 6.011, -4.25], [2.004, 2.004, -4.25], [-2.004, 2.004, -4.25], [-2.004, 6.011, -4.25], [-6.011, 8.014, -2.834], [2.004, 4.007, -2.834], [-2.004, 4.007, -2.834], [-2.004, 8.014, -2.834], [0.0, 8.014, -1.417], [-4.007, 8.014, -1.417], [4.007, 4.007, -1.417], [0.0, 4.007, -1.417], [-4.007, 6.011, 0.0], [-4.007, 10.018, 0.0], [0.0, 2.004, 0.0], [0.0, 6.011, 0.0], [-2.004, 2.004, 1.417], [-2.004, 6.011, 1.417], [-2.004, 10.018, 1.417], [2.004, 2.004, 1.417], [-2.004, 4.007, 2.834], [-2.004, 8.014, 2.834], [-6.011, 8.014, 2.834], [2.004, 4.007, 2.834], [4.007, 4.007, 4.25], [0.0, 4.007, 4.25], [0.0, 8.014, 4.25], [-4.007, 8.014, 4.25], [0.018, 2.0, 5.679], [0.046, 6.016, 5.657], [-4.022, 6.006, 5.678], [-4.064, 10.018, 5.671], [-1.961, 6.006, 7.02], [2.038, 6.026, 7.088], [-2.066, 9.998, 7.049], [-6.032, 9.997, 7.138], [-1.882, 4.037, 8.489], [-2.06, 7.987, 8.464], [1.998, 4.03, 8.57], [-6.105, 7.955, 8.558], [-4.016, 4.91, 9.552], [0.029, 4.25, 10.6], [-4.041, 7.81, 10.521], [3.937, 4.008, 10.668], [-1.842, 2.198, 11.704], [1.904, 1.913, 11.554], [-2.405, 9.898, 11.722], [-1.277, 6.459, 11.986], [-3.582, 4.879, 12.477], [0.074, 2.194, 13.829], [-5.778, 7.629, 13.825], [0.43, 5.92, 14.339], [-2.581, 8.041, 14.121], [3.391, 2.643, 13.777], [-3.247, 10.11, 16.158], [1.942, 0.727, 16.985], [-0.922, 3.473, 16.669], [-4.059, 5.341, 16.093], [-1.46, 6.59, 16.491], [2.513, 4.033, 16.069], [3.31, 3.172, 19.088], [0.616, 5.935, 18.571], [-2.37, 8.54, 18.529], [-0.019, 2.509, 19.874], [-2.799, 5.174, 19.728], [-5.417, 7.753, 20.244]]}, "structure_relaxed_in_r2scan": {"lattice_angstrom": [[4.007, 4.007, 0.0], [-8.015, 8.015, 0.0], [1.503, 2.29, 36.873]], "species": ["Er", "Er", "Er", "Er", "Er", "Er", "Se", "Se", "Zn", "Zn", "Se", "Er", "Se", "Er", "Se", "Zn", "Er", "Er", "Se", "Se", "Se", "Zn", "Zn", "Zn", "Zn", "Se", "Se", "Se", "Se", "Zn", "Zn", "Zn", "Zn", "Se", "Se", "Se", "Se", "Zn", "Zn", "Zn", "Zn", "Se", "Se", "Se", "Se", "Zn", "Zn", "Zn", "Zn", "Se", "Se", "Se", "Se", "Zn", "Zn", "Zn", "Zn", "Se", "Se", "Se", "Se", "Zn", "Zn", "Zn", "Zn", "Se", "Se", "Se", "Se", "Zn", "Er", "Er", "Er", "Se", "Se", "Se", "Se", "Er", "Er", "Er", "Er", "Er", "Zn", "Zn", "Er", "Er", "Er", "Se", "Er", "Er", "Er", "Er", "Er", "Er", "Er"], "cartesian_positions_angstrom": [[-2.244, 4.84, -15.644], [-4.949, 7.482, -15.261], [0.309, 2.331, -15.127], [1.056, 5.554, -14.307], [-4.315, 10.914, -13.92], [-1.514, 8.091, -13.888], [-3.434, 5.992, -13.405], [-6.234, 8.851, -13.12], [0.893, 3.405, -12.292], [-0.841, 1.497, -12.231], [-0.068, 6.54, -11.786], [-1.912, 4.326, -11.733], [-2.827, 9.541, -11.626], [-4.681, 7.386, -11.443], [2.93, 4.219, -9.802], [-2.44, 6.341, -9.805], [0.662, 2.449, -9.268], [-3.345, 10.261, -8.968], [-5.452, 8.327, -8.818], [-1.613, 4.015, -8.635], [-1.717, 8.123, -8.298], [2.621, 4.147, -7.193], [-3.596, 3.937, -7.142], [0.249, 4.049, -6.852], [-3.669, 7.951, -6.825], [-0.084, 1.843, -5.746], [0.004, 6.089, -5.595], [-3.963, 5.923, -5.653], [-3.982, 10.128, -5.807], [-6.011, 6.011, -4.25], [2.004, 2.004, -4.25], [-2.004, 2.004, -4.25], [-2.004, 6.011, -4.25], [-6.011, 8.014, -2.834], [2.004, 4.007, -2.834], [-2.004, 4.007, -2.834], [-2.004, 8.014, -2.834], [0.0, 8.014, -1.417], [-4.007, 8.014, -1.417], [4.007, 4.007, -1.417], [0.0, 4.007, -1.417], [-4.007, 6.011, 0.0], [-4.007, 10.018, 0.0], [0.0, 2.004, 0.0], [0.0, 6.011, 0.0], [-2.004, 2.004, 1.417], [-2.004, 6.011, 1.417], [-2.004, 10.018, 1.417], [2.004, 2.004, 1.417], [-2.004, 4.007, 2.834], [-2.004, 8.014, 2.834], [-6.011, 8.014, 2.834], [2.004, 4.007, 2.834], [4.007, 4.007, 4.25], [0.0, 4.007, 4.25], [0.0, 8.014, 4.25], [-4.007, 8.014, 4.25], [0.022, 1.998, 5.676], [0.047, 6.016, 5.656], [-4.028, 6.008, 5.674], [-4.065, 10.018, 5.675], [-1.964, 6.022, 7.044], [2.043, 6.014, 7.115], [-2.068, 10.009, 7.089], [-6.035, 9.991, 7.185], [-1.894, 4.036, 8.486], [-2.06, 7.992, 8.484], [1.984, 4.032, 8.593], [-6.134, 7.956, 8.585], [-3.998, 4.907, 9.59], [-0.014, 4.208, 10.598], [-4.047, 7.787, 10.527], [3.89, 4.002, 10.709], [-1.805, 2.189, 11.703], [1.861, 1.89, 11.458], [-2.454, 9.901, 11.702], [-1.275, 6.416, 11.954], [-3.665, 4.994, 12.508], [0.159, 2.267, 13.792], [-5.814, 7.585, 13.777], [0.44, 5.996, 14.286], [-2.601, 8.018, 14.104], [3.377, 2.524, 13.785], [-3.198, 10.187, 16.137], [1.97, 0.796, 16.878], [-0.882, 3.481, 16.563], [-4.084, 5.306, 15.983], [-1.512, 6.548, 16.453], [2.537, 4.123, 15.941], [3.358, 3.195, 18.881], [0.66, 5.944, 18.337], [-2.347, 8.543, 18.404], [0.062, 2.459, 19.705], [-2.77, 5.185, 19.485], [-5.382, 7.692, 19.965]]}}, {"contact_face": "(10-10)", "contact_strains_percent": [2.5, -5.1], "area_angstrom2": 96.3, "formula": "Er41Se56Zn48", "electron_barrier_eV": 0.16, "hole_barrier_eV": 2.13, "interface_energy_J_per_m2": -3.03, "rough_electron_barriers_at_the_semiconductors_upper_and_lower_faces_from_the_field_in_its_middle_eV": [0.68, -0.36], "depth_of_the_deepest_atom_whose_bonding_differs_from_the_bulks_angstrom": 4.3, "k_mesh": [6, 2, 1], "largest_force_eV_per_angstrom": 0.082, "relaxation_settled": true, "thickest_mixed_layer_angstrom": 6.8, "contact_atoms": 41, "contact_atoms_over_3.6_angstrom_from_the_semiconductors": 6, "structure_from_the_learned_potential": {"lattice_angstrom": [[4.007, 4.007, 0.0], [-12.022, 12.022, 0.0], [-1.317, 5.011, 37.043]], "species": ["Er", "Er", "Er", "Er", "Er", "Zn", "Er", "Er", "Er", "Se", "Se", "Er", "Se", "Se", "Er", "Zn", "Zn", "Se", "Se", "Zn", "Zn", "Er", "Er", "Er", "Se", "Zn", "Er", "Er", "Er", "Se", "Se", "Se", "Se", "Se", "Se", "Zn", "Zn", "Zn", "Zn", "Zn", "Zn", "Se", "Se", "Se", "Se", "Se", "Se", "Zn", "Zn", "Zn", "Zn", "Zn", "Zn", "Se", "Se", "Se", "Se", "Se", "Se", "Zn", "Zn", "Zn", "Zn", "Zn", "Zn", "Se", "Se", "Se", "Se", "Se", "Se", "Zn", "Zn", "Zn", "Zn", "Zn", "Zn", "Se", "Se", "Se", "Se", "Se", "Se", "Zn", "Zn", "Zn", "Zn", "Zn", "Zn", "Se", "Se", "Se", "Se", "Se", "Se", "Zn", "Zn", "Zn", "Zn", "Zn", "Zn", "Se", "Se", "Se", "Se", "Se", "Se", "Zn", "Er", "Er", "Er", "Er", "Zn", "Er", "Se", "Se", "Se", "Zn", "Er", "Zn", "Zn", "Se", "Zn", "Se", "Se", "Er", "Er", "Er", "Er", "Se", "Er", "Er", "Er", "Er", "Er", "Er", "Er", "Er", "Er", "Er", "Er", "Er", "Er", "Er", "Er"], "cartesian_positions_angstrom": [[-1.119, 6.342, -16.664], [0.811, 3.83, -16.667], [-3.524, 8.914, -16.035], [-8.772, 13.553, -15.926], [-6.223, 11.269, -15.503], [-2.152, 3.183, -15.896], [-4.133, 5.229, -14.652], [-9.586, 10.566, -13.924], [-0.388, 1.118, -14.536], [-2.128, 7.209, -14.214], [1.748, 2.985, -14.05], [-6.796, 7.887, -13.791], [-4.748, 9.83, -13.593], [-7.653, 12.671, -13.27], [-0.208, 5.025, -13.468], [-2.335, 3.145, -13.388], [-5.029, 6.106, -12.056], [-8.073, 9.503, -11.656], [-11.474, 12.145, -11.946], [-0.354, 7.564, -11.88], [-2.661, 5.4, -11.874], [-5.838, 11.312, -11.498], [-3.216, 8.312, -11.696], [-9.469, 14.112, -11.168], [0.477, 3.954, -10.982], [-6.728, 7.058, -10.606], [-1.508, 1.982, -10.847], [-0.995, 5.912, -9.516], [-8.169, 9.972, -8.899], [-6.064, 11.948, -8.635], [-2.594, 3.69, -8.891], [-9.778, 12.249, -8.746], [-2.308, 8.197, -8.664], [2.5, 3.953, -8.632], [-6.165, 8.085, -8.445], [-4.11, 7.93, -7.118], [-0.3, 8.093, -7.164], [-8.031, 12.331, -7.039], [-4.043, 11.759, -6.953], [-11.684, 12.121, -7.159], [0.709, 3.972, -7.012], [-8.056, 10.056, -5.803], [-7.961, 14.203, -5.631], [-4.032, 5.973, -5.693], [-4.035, 9.862, -5.599], [0.057, 2.049, -5.722], [-0.024, 5.991, -5.812], [-2.004, 10.018, -4.25], [-6.011, 10.018, -4.25], [2.004, 6.011, -4.25], [-2.004, 6.011, -4.25], [-6.011, 14.025, -4.25], [2.004, 2.004, -4.25], [-6.011, 8.014, -2.834], [-6.011, 12.022, -2.834], [-2.004, 4.007, -2.834], [-2.004, 8.014, -2.834], [-10.018, 12.022, -2.834], [2.004, 4.007, -2.834], [0.0, 8.014, -1.417], [-4.007, 8.014, -1.417], [4.007, 4.007, -1.417], [0.0, 4.007, -1.417], [-4.007, 12.022, -1.417], [-8.014, 12.022, -1.417], [-4.007, 6.011, 0.0], [-4.007, 10.018, 0.0], [0.0, 2.004, 0.0], [0.0, 6.011, 0.0], [-8.014, 10.018, 0.0], [-8.014, 14.025, 0.0], [2.004, 6.011, 1.417], [-2.004, 6.011, 1.417], [-6.011, 14.025, 1.417], [2.004, 2.004, 1.417], [-2.004, 10.018, 1.417], [-6.011, 10.018, 1.417], [-2.004, 4.007, 2.834], [-2.004, 8.014, 2.834], [-10.018, 12.022, 2.834], [2.004, 4.007, 2.834], [-6.011, 8.014, 2.834], [-6.011, 12.022, 2.834], [4.007, 4.007, 4.25], [0.0, 4.007, 4.25], [-4.007, 12.022, 4.25], [-8.014, 12.022, 4.25], [0.0, 8.014, 4.25], [-4.007, 8.014, 4.25], [0.025, 1.989, 5.61], [-0.01, 6.028, 5.652], [-8.021, 10.014, 5.723], [-7.968, 14.01, 5.697], [-4.021, 6.007, 5.676], [-4.048, 10.04, 5.677], [-1.969, 2.033, 6.966], [-10.017, 13.91, 7.022], [-2.004, 6.03, 7.071], [-6.051, 6.139, 7.06], [-6.025, 10.005, 7.159], [-9.992, 10.02, 7.194], [1.94, 3.985, 8.28], [-2.23, 8.109, 8.396], [-1.749, 3.959, 8.469], [-6.015, 11.981, 8.651], [-10.092, 12.055, 8.639], [-5.932, 8.028, 8.662], [-8.303, 15.269, 9.806], [-4.034, 4.135, 10.055], [0.398, 3.768, 10.581], [-8.035, 12.311, 10.643], [-3.936, 11.908, 10.672], [-1.79, 5.841, 10.881], [-3.908, 7.95, 10.843], [-1.116, 1.464, 11.53], [-9.668, 9.967, 11.501], [-5.795, 5.879, 11.627], [0.086, 6.247, 12.429], [-7.718, 15.412, 12.731], [-2.065, 4.043, 12.479], [-5.728, 9.76, 12.507], [-9.206, 13.045, 13.396], [-5.896, 12.068, 13.247], [0.575, 3.769, 13.633], [-2.526, 6.786, 13.422], [-8.404, 10.366, 14.059], [-6.708, 7.342, 13.944], [-4.379, 4.652, 14.093], [-1.706, 1.987, 14.479], [-11.945, 12.064, 15.576], [-1.036, 5.344, 15.516], [1.523, 2.664, 16.079], [-7.439, 13.206, 15.863], [-5.573, 10.62, 15.602], [-3.634, 8.056, 15.543], [-7.911, 8.892, 17.48], [-10.09, 11.423, 18.007], [-0.84, 1.195, 18.145], [-3.166, 3.535, 17.481], [-5.65, 6.121, 17.19], [-6.88, 12.021, 19.176], [-9.54, 14.233, 19.819], [-0.076, 4.479, 19.169], [-2.467, 6.869, 18.563], [-4.636, 9.478, 18.712]]}, "structure_relaxed_in_r2scan": {"lattice_angstrom": [[4.007, 4.007, 0.0], [-12.022, 12.022, 0.0], [-1.339, 4.985, 36.628]], "species": ["Er", "Er", "Er", "Er", "Er", "Zn", "Er", "Er", "Er", "Se", "Se", "Er", "Se", "Se", "Er", "Zn", "Zn", "Se", "Se", "Zn", "Zn", "Er", "Er", "Er", "Se", "Zn", "Er", "Er", "Er", "Se", "Se", "Se", "Se", "Se", "Se", "Zn", "Zn", "Zn", "Zn", "Zn", "Zn", "Se", "Se", "Se", "Se", "Se", "Se", "Zn", "Zn", "Zn", "Zn", "Zn", "Zn", "Se", "Se", "Se", "Se", "Se", "Se", "Zn", "Zn", "Zn", "Zn", "Zn", "Zn", "Se", "Se", "Se", "Se", "Se", "Se", "Zn", "Zn", "Zn", "Zn", "Zn", "Zn", "Se", "Se", "Se", "Se", "Se", "Se", "Zn", "Zn", "Zn", "Zn", "Zn", "Zn", "Se", "Se", "Se", "Se", "Se", "Se", "Zn", "Zn", "Zn", "Zn", "Zn", "Zn", "Se", "Se", "Se", "Se", "Se", "Se", "Zn", "Er", "Er", "Er", "Er", "Zn", "Er", "Se", "Se", "Se", "Zn", "Er", "Zn", "Zn", "Se", "Zn", "Se", "Se", "Er", "Er", "Er", "Er", "Se", "Er", "Er", "Er", "Er", "Er", "Er", "Er", "Er", "Er", "Er", "Er", "Er", "Er", "Er", "Er"], "cartesian_positions_angstrom": [[-1.058, 6.458, -16.492], [0.716, 3.847, -16.514], [-3.474, 9.013, -15.893], [-8.821, 13.597, -15.775], [-6.21, 11.264, -15.391], [-2.162, 3.169, -15.764], [-4.132, 5.271, -14.618], [-9.565, 10.553, -13.989], [-0.413, 1.122, -14.432], [-2.152, 7.252, -14.074], [1.695, 3.023, -13.922], [-6.792, 7.933, -13.871], [-4.734, 9.842, -13.456], [-7.678, 12.718, -13.15], [-0.246, 5.069, -13.325], [-2.34, 3.155, -13.304], [-5.13, 6.164, -12.043], [-8.083, 9.463, -11.71], [-11.537, 12.162, -11.831], [-0.376, 7.611, -11.844], [-2.764, 5.447, -11.911], [-5.883, 11.317, -11.445], [-3.231, 8.302, -11.552], [-9.508, 14.087, -11.231], [0.417, 3.892, -10.913], [-7.007, 6.996, -10.569], [-1.565, 1.924, -10.784], [-1.102, 5.873, -9.6], [-8.198, 9.936, -8.988], [-6.04, 11.906, -8.616], [-2.534, 3.646, -8.823], [-9.747, 12.219, -8.729], [-2.283, 8.179, -8.637], [2.484, 3.922, -8.606], [-6.147, 8.127, -8.522], [-4.135, 7.922, -7.146], [-0.265, 8.065, -7.179], [-7.983, 12.283, -7.051], [-4.03, 11.756, -7.008], [-11.661, 12.104, -7.183], [0.67, 3.972, -7.023], [-8.04, 10.04, -5.766], [-7.962, 14.174, -5.63], [-4.038, 5.962, -5.692], [-4.026, 9.868, -5.605], [0.062, 2.037, -5.707], [-0.021, 5.985, -5.772], [-2.004, 10.018, -4.25], [-6.011, 10.018, -4.25], [2.004, 6.011, -4.25], [-2.004, 6.011, -4.25], [-6.011, 14.025, -4.25], [2.004, 2.004, -4.25], [-6.011, 8.014, -2.834], [-6.011, 12.022, -2.834], [-2.004, 4.007, -2.834], [-2.004, 8.014, -2.834], [-10.018, 12.022, -2.834], [2.004, 4.007, -2.834], [0.0, 8.014, -1.417], [-4.007, 8.014, -1.417], [4.007, 4.007, -1.417], [0.0, 4.007, -1.417], [-4.007, 12.022, -1.417], [-8.014, 12.022, -1.417], [-4.007, 6.011, 0.0], [-4.007, 10.018, 0.0], [0.0, 2.004, 0.0], [0.0, 6.011, 0.0], [-8.014, 10.018, 0.0], [-8.014, 14.025, 0.0], [2.004, 6.011, 1.417], [-2.004, 6.011, 1.417], [-6.011, 14.025, 1.417], [2.004, 2.004, 1.417], [-2.004, 10.018, 1.417], [-6.011, 10.018, 1.417], [-2.004, 4.007, 2.834], [-2.004, 8.014, 2.834], [-10.018, 12.022, 2.834], [2.004, 4.007, 2.834], [-6.011, 8.014, 2.834], [-6.011, 12.022, 2.834], [4.007, 4.007, 4.25], [0.0, 4.007, 4.25], [-4.007, 12.022, 4.25], [-8.014, 12.022, 4.25], [0.0, 8.014, 4.25], [-4.007, 8.014, 4.25], [-0.001, 1.988, 5.614], [-0.013, 6.027, 5.647], [-8.022, 10.013, 5.71], [-7.979, 14.012, 5.692], [-4.034, 6.011, 5.669], [-4.051, 10.038, 5.67], [-1.99, 2.017, 7.032], [-10.038, 13.926, 7.048], [-2.012, 6.016, 7.083], [-6.057, 6.134, 7.107], [-6.03, 9.979, 7.179], [-9.994, 10.009, 7.213], [1.875, 3.975, 8.341], [-2.238, 8.08, 8.409], [-1.788, 3.98, 8.498], [-5.973, 11.961, 8.639], [-10.093, 12.057, 8.629], [-5.955, 8.032, 8.69], [-8.335, 15.268, 9.822], [-4.058, 4.206, 10.068], [0.362, 3.808, 10.7], [-8.015, 12.319, 10.575], [-3.942, 11.841, 10.712], [-1.786, 5.869, 10.783], [-3.871, 7.952, 10.867], [-1.051, 1.439, 11.54], [-9.616, 9.96, 11.429], [-5.758, 5.89, 11.637], [0.03, 6.364, 12.387], [-7.612, 15.374, 12.688], [-2.13, 4.12, 12.461], [-5.667, 9.753, 12.483], [-9.106, 13.014, 13.21], [-5.893, 12.078, 13.242], [0.66, 3.721, 13.665], [-2.481, 6.786, 13.318], [-8.295, 10.336, 13.972], [-6.711, 7.394, 13.997], [-4.345, 4.668, 14.156], [-1.714, 2.028, 14.368], [-11.933, 12.104, 15.463], [-1.042, 5.326, 15.347], [1.515, 2.722, 16.119], [-7.435, 13.258, 15.758], [-5.581, 10.618, 15.574], [-3.631, 8.073, 15.35], [-7.905, 8.904, 17.318], [-10.031, 11.425, 17.793], [-0.819, 1.158, 18.096], [-3.137, 3.453, 17.337], [-5.643, 6.114, 17.016], [-6.807, 11.997, 18.942], [-9.518, 14.142, 19.578], [-0.06, 4.43, 18.997], [-2.493, 6.81, 18.343], [-4.57, 9.452, 18.479]]}}, {"contact_face": "(10-10)", "contact_strains_percent": [0.0, -2.8], "area_angstrom2": 96.3, "formula": "Er50Se57Zn49", "electron_barrier_eV": 0.02, "hole_barrier_eV": 2.27, "interface_energy_J_per_m2": -2.86, "rough_electron_barriers_at_the_semiconductors_upper_and_lower_faces_from_the_field_in_its_middle_eV": [-0.3, 0.33], "k_mesh": [4, 4, 1], "largest_force_eV_per_angstrom": 0.052, "relaxation_settled": true, "thickest_mixed_layer_angstrom": 6.0, "contact_atoms": 50, "contact_atoms_over_3.6_angstrom_from_the_semiconductors": 13, "structure_from_the_learned_potential": {"lattice_angstrom": [[4.007, 8.015, 0.0], [-8.015, 8.015, 0.0], [2.482, 0.123, 40.454]], "species": ["Er", "Er", "Er", "Er", "Er", "Zn", "Se", "Se", "Er", "Zn", "Er", "Er", "Er", "Se", "Zn", "Er", "Er", "Er", "Er", "Er", "Se", "Er", "Se", "Se", "Se", "Se", "Zn", "Zn", "Zn", "Se", "Se", "Se", "Se", "Se", "Se", "Zn", "Zn", "Zn", "Zn", "Zn", "Zn", "Se", "Se", "Se", "Se", "Se", "Se", "Zn", "Zn", "Zn", "Zn", "Zn", "Zn", "Se", "Se", "Se", "Se", "Se", "Se", "Zn", "Zn", "Zn", "Zn", "Zn", "Zn", "Se", "Se", "Se", "Se", "Se", "Se", "Zn", "Zn", "Zn", "Zn", "Zn", "Zn", "Se", "Se", "Se", "Se", "Se", "Se", "Zn", "Zn", "Zn", "Zn", "Zn", "Zn", "Se", "Se", "Se", "Se", "Se", "Se", "Zn", "Zn", "Zn", "Zn", "Zn", "Zn", "Se", "Se", "Se", "Se", "Se", "Se", "Er", "Er", "Er", "Er", "Zn", "Zn", "Er", "Se", "Se", "Zn", "Er", "Se", "Zn", "Zn", "Er", "Er", "Er", "Er", "Se", "Zn", "Se", "Zn", "Se", "Er", "Se", "Er", "Er", "Er", "Er", "Er", "Er", "Er", "Er", "Er", "Er", "Er", "Er", "Er", "Er", "Er", "Er", "Er", "Er", "Er", "Er", "Er", "Er", "Er", "Er"], "cartesian_positions_angstrom": [[0.115, 0.112, -16.89], [-1.58, 11.482, -16.229], [-2.121, 4.656, -16.142], [-4.843, 9.681, -16.104], [1.08, 6.465, -16.161], [-2.38, 9.23, -14.314], [0.113, 4.639, -14.126], [-4.075, 11.881, -14.428], [0.117, 1.858, -14.107], [-1.328, 6.967, -14.272], [-3.892, 14.583, -14.053], [0.635, 9.444, -14.296], [-4.38, 6.923, -14.086], [-3.943, 4.178, -14.042], [-4.256, 9.858, -12.737], [2.009, 4.125, -11.831], [-1.99, 4.219, -11.964], [-2.006, 11.973, -12.112], [2.122, 8.191, -11.408], [-2.01, 8.259, -11.491], [-0.029, 2.279, -11.222], [-6.125, 8.272, -11.333], [0.092, 10.105, -11.383], [-3.971, 14.032, -11.163], [-4.06, 6.176, -11.134], [0.016, 6.164, -10.922], [-5.9, 5.968, -9.233], [-1.86, 6.052, -9.064], [1.724, 6.01, -8.987], [-2.011, 11.761, -8.645], [-5.968, 11.778, -8.609], [-2.032, 3.812, -8.601], [2.041, 8.245, -8.456], [-2.04, 8.29, -8.5], [-6.017, 8.176, -8.447], [-0.024, 11.984, -7.157], [-0.011, 3.938, -7.162], [-3.972, 11.986, -7.152], [-0.016, 8.082, -7.046], [-4.0, 8.04, -7.009], [4.012, 8.023, -6.991], [0.002, 2.025, -5.646], [0.001, 5.994, -5.741], [-0.003, 10.053, -5.647], [-4.01, 5.98, -5.71], [-4.008, 10.044, -5.648], [-4.004, 13.983, -5.699], [-6.011, 6.011, -4.25], [-6.011, 10.018, -4.25], [2.004, 6.011, -4.25], [-2.004, 2.004, -4.25], [-2.004, 6.011, -4.25], [-2.004, 10.018, -4.25], [-6.011, 8.014, -2.834], [-6.011, 12.022, -2.834], [2.004, 8.014, -2.834], [-2.004, 4.007, -2.834], [-2.004, 8.014, -2.834], [-2.004, 12.022, -2.834], [-4.007, 4.007, -1.417], [-4.007, 8.014, -1.417], [-4.007, 12.022, -1.417], [-8.014, 8.014, -1.417], [0.0, 4.007, -1.417], [0.0, 8.014, -1.417], [-4.007, 6.011, 0.0], [-4.007, 10.018, 0.0], [-4.007, 14.025, 0.0], [0.0, 2.004, 0.0], [0.0, 6.011, 0.0], [0.0, 10.018, 0.0], [-2.004, 2.004, 1.417], [-2.004, 6.011, 1.417], [-2.004, 10.018, 1.417], [-6.011, 6.011, 1.417], [-6.011, 10.018, 1.417], [2.004, 6.011, 1.417], [-2.004, 4.007, 2.834], [-2.004, 8.014, 2.834], [-2.004, 12.022, 2.834], [-6.011, 8.014, 2.834], [-6.011, 12.022, 2.834], [2.004, 8.014, 2.834], [-8.014, 8.014, 4.25], [0.0, 4.007, 4.25], [0.0, 8.014, 4.25], [-4.007, 4.007, 4.25], [-4.007, 8.014, 4.25], [-4.007, 12.022, 4.25], [-0.04, 2.002, 5.697], [-0.02, 5.995, 5.721], [0.111, 10.032, 5.67], [-4.093, 6.01, 5.603], [-4.018, 10.026, 5.784], [-3.983, 14.015, 5.712], [-1.849, 10.101, 6.994], [-2.168, 6.028, 6.973], [-5.956, 6.068, 7.118], [2.026, 5.899, 7.037], [-1.968, 2.006, 7.187], [-6.142, 9.947, 7.123], [-1.963, 8.039, 8.431], [-2.076, 4.11, 8.528], [2.003, 7.907, 8.601], [-5.983, 7.983, 8.657], [-1.988, 12.106, 8.692], [-5.996, 11.94, 8.756], [-0.282, 6.04, 9.558], [-3.848, 9.903, 9.382], [-3.913, 14.134, 9.932], [-3.865, 4.591, 10.777], [-1.143, 9.839, 11.478], [-2.468, 7.432, 11.374], [1.745, 8.937, 11.283], [1.627, 6.018, 11.53], [-7.48, 8.464, 12.062], [-3.27, 11.944, 11.759], [1.869, 3.161, 11.851], [-1.428, 3.522, 12.08], [-3.496, 9.583, 12.189], [-1.655, 12.968, 13.168], [-5.025, 7.647, 13.494], [-0.763, 6.123, 13.399], [0.015, 10.808, 14.02], [-4.541, 14.089, 13.709], [1.395, 8.259, 14.008], [-3.057, 11.058, 14.269], [1.287, 4.276, 14.469], [-2.326, 8.652, 14.487], [-1.933, 4.128, 15.472], [-0.383, 1.948, 14.542], [-7.096, 7.684, 15.537], [-1.966, 13.109, 16.221], [-4.979, 11.434, 16.448], [0.377, 8.095, 16.551], [-2.702, 6.594, 16.555], [3.279, 6.723, 17.696], [-3.141, 3.232, 17.852], [-5.455, 8.313, 17.673], [0.134, 4.788, 17.405], [-2.202, 9.853, 17.357], [2.135, 8.996, 19.876], [-4.29, 5.78, 19.715], [1.338, 2.628, 19.738], [-1.025, 7.346, 19.559], [-3.415, 12.218, 19.529], [-7.085, 7.355, 20.776], [-1.486, 4.204, 20.883], [-3.798, 9.015, 20.652], [1.744, 5.822, 20.954], [-0.681, 10.52, 21.082], [-0.248, 1.814, 22.793], [-2.494, 6.695, 22.768], [-4.934, 11.399, 22.751], [0.663, 8.201, 23.36], [-1.8, 13.041, 22.945]]}, "structure_relaxed_in_r2scan": {"lattice_angstrom": [[4.007, 8.015, 0.0], [-8.015, 8.015, 0.0], [2.429, 0.066, 39.846]], "species": ["Er", "Er", "Er", "Er", "Er", "Zn", "Se", "Se", "Er", "Zn", "Er", "Er", "Er", "Se", "Zn", "Er", "Er", "Er", "Er", "Er", "Se", "Er", "Se", "Se", "Se", "Se", "Zn", "Zn", "Zn", "Se", "Se", "Se", "Se", "Se", "Se", "Zn", "Zn", "Zn", "Zn", "Zn", "Zn", "Se", "Se", "Se", "Se", "Se", "Se", "Zn", "Zn", "Zn", "Zn", "Zn", "Zn", "Se", "Se", "Se", "Se", "Se", "Se", "Zn", "Zn", "Zn", "Zn", "Zn", "Zn", "Se", "Se", "Se", "Se", "Se", "Se", "Zn", "Zn", "Zn", "Zn", "Zn", "Zn", "Se", "Se", "Se", "Se", "Se", "Se", "Zn", "Zn", "Zn", "Zn", "Zn", "Zn", "Se", "Se", "Se", "Se", "Se", "Se", "Zn", "Zn", "Zn", "Zn", "Zn", "Zn", "Se", "Se", "Se", "Se", "Se", "Se", "Er", "Er", "Er", "Er", "Zn", "Zn", "Er", "Se", "Se", "Zn", "Er", "Se", "Zn", "Zn", "Er", "Er", "Er", "Er", "Se", "Zn", "Se", "Zn", "Se", "Er", "Se", "Er", "Er", "Er", "Er", "Er", "Er", "Er", "Er", "Er", "Er", "Er", "Er", "Er", "Er", "Er", "Er", "Er", "Er", "Er", "Er", "Er", "Er", "Er", "Er"], "cartesian_positions_angstrom": [[0.15, 0.108, -16.705], [-1.528, 11.46, -16.118], [-2.189, 4.704, -15.949], [-4.848, 9.684, -15.97], [1.172, 6.541, -15.936], [-2.372, 9.261, -14.204], [0.152, 4.545, -14.147], [-3.985, 11.838, -14.226], [0.059, 1.796, -13.98], [-1.263, 6.998, -14.122], [-3.748, 14.523, -13.983], [0.63, 9.526, -14.275], [-4.333, 6.951, -13.96], [-4.015, 4.227, -13.892], [-4.219, 9.85, -12.579], [1.978, 4.065, -11.854], [-2.012, 4.162, -11.865], [-1.96, 11.951, -11.904], [2.131, 8.193, -11.494], [-1.993, 8.243, -11.459], [-0.033, 2.277, -11.13], [-6.173, 8.233, -11.363], [0.096, 10.069, -11.315], [-4.028, 13.972, -11.1], [-4.037, 6.167, -11.048], [0.006, 6.132, -10.985], [-5.934, 5.981, -9.237], [-1.896, 6.03, -9.2], [1.841, 5.986, -9.167], [-2.006, 11.77, -8.608], [-5.985, 11.773, -8.572], [-2.026, 3.811, -8.55], [2.03, 8.213, -8.49], [-2.017, 8.254, -8.479], [-6.026, 8.192, -8.446], [-0.016, 11.988, -7.152], [0.003, 3.955, -7.158], [-3.994, 11.991, -7.16], [0.007, 8.061, -7.075], [-4.001, 8.036, -7.046], [3.994, 8.02, -7.034], [-0.002, 2.016, -5.634], [0.002, 5.997, -5.706], [-0.001, 10.039, -5.637], [-4.013, 5.989, -5.689], [-4.007, 10.038, -5.639], [-4.005, 13.99, -5.683], [-6.011, 6.011, -4.25], [-6.011, 10.018, -4.25], [2.004, 6.011, -4.25], [-2.004, 2.004, -4.25], [-2.004, 6.011, -4.25], [-2.004, 10.018, -4.25], [-6.011, 8.014, -2.834], [-6.011, 12.022, -2.834], [2.004, 8.014, -2.834], [-2.004, 4.007, -2.834], [-2.004, 8.014, -2.834], [-2.004, 12.022, -2.834], [-4.007, 4.007, -1.417], [-4.007, 8.014, -1.417], [-4.007, 12.022, -1.417], [-8.014, 8.014, -1.417], [0.0, 4.007, -1.417], [0.0, 8.014, -1.417], [-4.007, 6.011, 0.0], [-4.007, 10.018, 0.0], [-4.007, 14.025, 0.0], [0.0, 2.004, 0.0], [0.0, 6.011, 0.0], [0.0, 10.018, 0.0], [-2.004, 2.004, 1.417], [-2.004, 6.011, 1.417], [-2.004, 10.018, 1.417], [-6.011, 6.011, 1.417], [-6.011, 10.018, 1.417], [2.004, 6.011, 1.417], [-2.004, 4.007, 2.834], [-2.004, 8.014, 2.834], [-2.004, 12.022, 2.834], [-6.011, 8.014, 2.834], [-6.011, 12.022, 2.834], [2.004, 8.014, 2.834], [-8.014, 8.014, 4.25], [0.0, 4.007, 4.25], [0.0, 8.014, 4.25], [-4.007, 4.007, 4.25], [-4.007, 8.014, 4.25], [-4.007, 12.022, 4.25], [-0.043, 2.004, 5.703], [0.014, 6.001, 5.701], [0.129, 10.052, 5.674], [-4.094, 6.012, 5.593], [-4.023, 10.037, 5.727], [-4.015, 14.025, 5.723], [-1.869, 10.183, 6.965], [-2.137, 6.03, 6.948], [-5.972, 6.1, 7.131], [2.012, 5.898, 7.161], [-1.957, 2.039, 7.281], [-6.135, 9.965, 7.154], [-1.962, 8.093, 8.291], [-2.046, 4.204, 8.578], [1.99, 7.961, 8.688], [-5.94, 8.004, 8.667], [-1.983, 12.156, 8.692], [-5.955, 11.893, 8.73], [-0.477, 6.285, 9.723], [-3.787, 9.907, 9.418], [-3.792, 14.202, 10.066], [-3.878, 4.416, 10.867], [-1.173, 9.78, 11.582], [-2.447, 7.417, 11.72], [1.735, 8.905, 11.411], [1.668, 5.959, 11.443], [-7.453, 8.389, 12.057], [-3.272, 11.908, 11.742], [1.792, 3.054, 11.751], [-1.367, 3.446, 12.051], [-3.639, 9.578, 12.206], [-1.614, 12.897, 13.171], [-5.009, 7.541, 13.524], [-0.591, 6.011, 13.437], [0.054, 10.755, 14.109], [-4.53, 13.92, 13.697], [1.468, 8.156, 14.047], [-2.977, 10.992, 14.294], [1.374, 4.069, 14.355], [-2.234, 8.548, 14.349], [-1.859, 4.163, 15.349], [-0.366, 1.878, 14.764], [-7.115, 7.53, 15.453], [-1.948, 13.03, 16.235], [-4.942, 11.406, 16.438], [0.355, 8.087, 16.543], [-2.684, 6.578, 16.444], [3.273, 6.63, 17.578], [-3.079, 3.219, 17.661], [-5.408, 8.249, 17.482], [0.173, 4.83, 17.308], [-2.206, 9.843, 17.216], [2.148, 8.957, 19.602], [-4.296, 5.73, 19.501], [1.325, 2.569, 19.491], [-1.069, 7.33, 19.424], [-3.438, 12.168, 19.45], [-7.095, 7.294, 20.516], [-1.48, 4.182, 20.595], [-3.843, 9.01, 20.387], [1.738, 5.761, 20.647], [-0.656, 10.493, 20.705], [-0.277, 1.764, 22.398], [-2.558, 6.648, 22.447], [-5.045, 11.39, 22.58], [0.647, 8.157, 22.934], [-1.808, 12.955, 22.598]]}}], "notes_on_the_results": {"notes": ["in cells 1, 2 and 3 the two interfaces together are rich in the semiconductor's anions, as the search could choose among a face's endings and add atoms; a real contact with fewer to draw on could have another barrier", "at electron barriers under 0.22 eV the Fermi level is inside r²SCAN's own conduction band, whose electrons may hold the barrier up", "in all of its cells the two crystals have mixed, so the interface isn't abrupt: the barrier there is that of the mixed layer found, and not of the contact's own crystal and face, and the interface energy includes the heat of that reaction, as far as this thin cell and short search let it go", "the search could add or remove atoms at the chemical potentials given, as if from a reservoir, and the interface energy includes what that gained; had the two crystals been their only source, with pure elements left over, the same cells would give −2.33 J/m², or less if those elements reacted in turn", "the learned potential has this contact's own cell up to 4% from r²SCAN's, so its choice of cells, and the strain energy that the interface energy rests on, are less sure", "the calculated gap is 0.2 to 0.4 eV narrower than the measured one"]}, "run_times": ["structure search with the learned potential PET-MAD, 3 runs (95 to 156 atoms): 385 to 660 s each on 16 vCPUs (AMD EPYC, Intel Xeon).", "r²SCAN relaxation in our DFT code, 3 runs (95 to 156 atoms): 445 to 648 s each on 16 vCPUs (Intel Xeon).", "r²SCAN single point in our DFT code (95 atoms): 1,253 s on 16 vCPUs (Intel Xeon).", "r²SCAN single point in our DFT code, 2 runs (145 to 156 atoms): 174 to 541 s each on 60 vCPUs (AMD EPYC)."]}